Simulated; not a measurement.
{"material": "ScSi on F-terminated diamond(110)", "family": "contacts to diamond", "design": {"semiconductor": "diamond", "face": "(110)", "contact": "ScSi", "termination": "F"}, "name": "ScSi on F-terminated diamond(110)", "semiconductor": "diamond", "semiconductor_face": "(110)", "contact": "ScSi", "contact_structure": "CrB type", "contact_space_group": "Cmcm", "spin": "none, so any magnetic order is left out", "terminating_element": "F", "segregated_element": null, "method": "Periodic cells of alternating semiconductor and contact, each with two interfaces and its own orientation of the contact, which takes the strain. The learned potential PET-MAD chose each cell's endings and arrangement. Our DFT code then relaxed all but the semiconductor's middle in r²SCAN (PAW, 480 eV). That build's own runs of the bulk crystals set its energies and levels against tables of the crystals' lattices, energies of formation and HSE06 band edges. Those tables and the comparison with measurements were made beforehand, with older builds of our DFT code. A barrier joins r²SCAN's Fermi level to the bulk's HSE06 band edges through the electrostatic potential in that middle, with spin–orbit coupling in the valence edge. It and the interface energy are means of the cell's two interfaces. The interface energy is against the bulk semiconductor and the strained contact, whose strain energy is the learned potential's, at the chemical potentials given, which are in the middle of any range that is left free, and against the pure element for any added atoms. That with no reservoir has each cell at the potentials that favour it least, of those that the two crystals allow. A relaxation has settled once its forces are under 0.12 eV/Å and the next step promises under 0.03 eV, or once they are under 0.35 eV/Å and two steps have gained under 0.03 eV.", "check_against_measurements": {"summary": "This method failed its comparison with measurements on such contacts. Against published hole barriers of 38 contacts on bare or terminated diamond, it was 0.62 eV off (root mean square), and 0.31 eV too high on average. The difference between two contacts or terminations was 0.66 eV off, which ties with the 0.67 eV of predicting none. Compounds and interface energies are unchecked. That comparison came before terminated faces were made to keep their order, and a rerun of most of those cases was no better. The calculated gap is 5.30 eV, against a measured 5.47 (as quoted by Baumann and Nemanich, Journal of Applied Physics 83, 2072, 1998). So these values are this method's, and aren't known to be a real contact's.", "properties": {}}, "notes": ["the interface energy includes the added atoms' binding, against their own gas or crystal, so it can be negative", "every interface is clean and at 0 K; the search lets the outer 3 to 4 Å of each crystal mix, which for a reactive metal can take up most or all of the contact, as that may be only 11 Å thick", "the search is short and can miss the lowest arrangement, and the barriers have no image lowering or band bending", "the k-mesh is shifted to leave out the zone's centre, so states at a band's very edge aren't sampled; a negative barrier means that the Fermi level lies in the band, and its size is rough", "VASP supplied the band edges' small steps from the k-mesh to the true extrema, and the spin–orbit shift", "each face has one terminating atom for each of its outer atoms, and the search favoured arrangements that keep that layer on it under the contact"], "caution": "Some of these results are doubtful; see the notes after them.", "electron_barrier_eV": 2.02, "hole_barrier_eV": 3.28, "hse06_band_gap_eV": 5.3, "interface_energy_J_per_m2": -5.33, "interface_energy_with_no_reservoir_J_per_m2": -5.04, "values_are": "means over the cells", "cells_without_a_result": 0, "barrier_standard_error_eV": 0.61, "barrier_standard_error_is": "from these cells' scatter", "chemical_potentials_against_the_elements_eV": {"C": 0.0, "Sc": -0.89, "Si": -0.89}, "cells": [{"contact_face": "(010)", "contact_strains_percent": [-2.8, -5.4], "area_angstrom2": 53.8, "formula": "C192F24Sc24Si24", "electron_barrier_eV": 0.97, "hole_barrier_eV": 4.32, "interface_energy_J_per_m2": -4.13, "rough_electron_barriers_at_the_semiconductors_upper_and_lower_faces_from_the_field_in_its_middle_eV": [0.19, 1.75], "k_mesh": [4, 4, 1], "largest_force_eV_per_angstrom": 0.283, "relaxation_settled": true, "thickest_mixed_layer_angstrom": 0.0, "contact_atoms": 48, "contact_atoms_over_3.6_angstrom_from_the_semiconductors": 48, "structure_from_the_learned_potential": {"lattice_angstrom": [[0.0, 7.121, 0.0], [-7.553, 0.0, 0.0], [0.616, 3.559, 38.693]], "species": ["Sc", "Sc", "Sc", "Sc", "Si", "Si", "Si", "Si", "Si", "Si", "Si", "Si", "Sc", "Sc", "Sc", "Sc", "F", "F", "F", "F", "F", "F", "F", "F", "F", "F", "F", "F", "C", "C", "C", "C", "C", "C", "C", "C", "C", "C", "C", "C", "C", "C", "C", "C", "C", "C", "C", "C", "C", "C", "C", "C", "C", "C", "C", "C", "C", "C", "C", "C", "C", "C", "C", "C", "C", "C", "C", "C", "C", "C", "C", "C", "C", "C", "C", "C", "C", "C", "C", "C", "C", "C", "C", "C", "C", "C", "C", "C", "C", "C", "C", "C", "C", "C", "C", "C", "C", "C", "C", "C", "C", "C", "C", "C", "C", "C", "C", "C", "C", "C", "C", "C", "C", "C", "C", "C", "C", "C", "C", "C", "C", "C", "C", "C", "C", "C", "C", "C", "C", "C", "C", "C", "C", "C", "C", "C", "C", "C", "C", "C", "C", "C", "C", "C", "C", "C", "C", "C", "C", "C", "C", "C", "C", "C", "C", "C", "C", "C", "C", "C", "C", "C", "C", "C", "C", "C", "C", "C", "C", "C", "C", "C", "C", "C", "C", "C", "C", "C", "C", "C", "C", "C", "C", "C", "C", "C", "C", "C", "C", "C", "C", "C", "C", "C", "C", "C", "C", "C", "C", "C", "C", "C", "C", "C", "C", "C", "C", "C", "C", "C", "C", "C", "C", "C", "C", "C", "C", "C", "C", "C", "F", "F", "F", "F", "F", "F", "F", "F", "F", "F", "F", "F", "Sc", "Sc", "Sc", "Sc", "Si", "Si", "Si", "Si", "Si", "Si", "Si", "Si", "Sc", "Sc", "Sc", "Sc", "Sc", "Sc", "Sc", "Sc", "Si", "Si", "Si", "Si", "Si", "Si", "Si", "Si", "Sc", "Sc", "Sc", "Sc"], "cartesian_positions_angstrom": [[-6.251, 4.004, -15.77], [-6.251, 0.443, -15.77], [-2.474, 0.443, -15.77], [-2.474, 4.004, -15.77], [-0.586, 2.224, -15.11], [-0.586, 5.785, -15.11], [-4.364, 2.224, -15.11], [-4.363, 5.784, -15.11], [-0.585, 0.445, -13.576], [-0.585, 4.006, -13.577], [-4.365, 4.004, -13.577], [-4.365, 0.444, -13.577], [-2.476, 2.2, -12.76], [-2.474, 5.761, -12.76], [-6.253, 2.248, -12.746], [-6.25, 5.808, -12.746], [-2.532, 3.137, -10.67], [-2.511, 6.706, -10.672], [-0.017, 3.133, -10.672], [-5.052, 3.126, -10.659], [-5.028, 6.69, -10.668], [-7.543, 6.692, -10.666], [-6.312, 1.285, -10.645], [-6.278, 4.839, -10.647], [-1.245, 4.85, -10.654], [-1.248, 1.302, -10.653], [-3.779, 1.294, -10.641], [-3.757, 4.849, -10.638], [-5.043, 2.64, -9.364], [0.005, 6.19, -9.377], [-2.52, 2.644, -9.365], [-0.006, 2.642, -9.378], [-2.512, 6.192, -9.375], [-5.028, 6.187, -9.378], [-1.254, 5.37, -9.379], [-3.779, 1.817, -9.366], [-1.262, 1.813, -9.369], [-3.768, 5.365, -9.365], [-6.302, 1.813, -9.355], [-6.289, 5.37, -9.363], [-7.557, 0.007, -8.19], [-2.52, 0.015, -8.192], [-2.519, 3.585, -8.185], [-5.039, 3.582, -8.179], [-0.002, 3.576, -8.188], [-5.034, 0.007, -8.188], [-6.299, 4.433, -8.184], [-1.256, 4.441, -8.19], [-6.296, 0.864, -8.18], [-1.261, 0.873, -8.184], [-3.777, 0.878, -8.181], [-3.779, 4.433, -8.179], [-5.034, 6.227, -6.917], [-0.001, 6.23, -6.924], [-5.037, 2.667, -6.922], [-6.297, 5.339, -6.925], [-2.521, 2.674, -6.924], [-6.297, 1.776, -6.92], [-0.0, 2.671, -6.927], [-1.256, 5.34, -6.928], [-1.262, 1.783, -6.924], [-2.516, 6.23, -6.921], [-3.776, 1.78, -6.918], [-3.776, 5.338, -6.924], [-5.031, 0.004, -5.665], [-7.559, 3.56, -5.667], [-0.004, 0.004, -5.667], [-1.263, 4.453, -5.669], [-3.777, 4.45, -5.668], [-6.293, 0.886, -5.664], [-2.521, 3.562, -5.667], [-5.034, 3.561, -5.665], [-2.522, 0.005, -5.668], [-6.297, 4.446, -5.668], [-3.777, 0.893, -5.66], [-1.264, 0.892, -5.664], [-5.038, 6.23, -4.408], [-2.518, 6.228, -4.414], [-7.556, 6.231, -4.411], [-5.036, 2.674, -4.405], [-2.519, 2.672, -4.407], [-1.258, 5.34, -4.405], [-7.552, 2.669, -4.408], [-1.261, 1.786, -4.407], [-6.298, 5.343, -4.409], [-3.78, 5.342, -4.409], [-3.779, 1.787, -4.406], [-6.292, 1.782, -4.406], [0.0, 0.0, -3.147], [-1.259, 4.451, -3.147], [0.0, 3.561, -3.147], [-1.259, 0.89, -3.147], [-5.036, 0.0, -3.147], [-6.294, 4.451, -3.147], [-5.036, 3.561, -3.147], [-6.294, 0.89, -3.147], [-2.518, 0.0, -3.147], [-3.777, 4.451, -3.147], [-2.518, 3.561, -3.147], [-3.777, 0.89, -3.147], [-6.294, 1.78, -1.888], [0.0, 6.231, -1.888], [-6.294, 5.341, -1.888], [0.0, 2.67, -1.888], [-3.777, 1.78, -1.888], [-5.036, 6.231, -1.888], [-3.777, 5.341, -1.888], [-5.036, 2.67, -1.888], [-1.259, 1.78, -1.888], [-2.518, 6.231, -1.888], [-1.259, 5.341, -1.888], [-2.518, 2.67, -1.888], [-5.036, 3.561, -0.629], [-6.294, 0.89, -0.629], [-5.036, 0.0, -0.629], [-6.294, 4.451, -0.629], [-2.518, 3.561, -0.629], [-3.777, 0.89, -0.629], [-2.518, 0.0, -0.629], [-3.777, 4.451, -0.629], [0.0, 3.561, -0.629], [-1.259, 0.89, -0.629], [0.0, 0.0, -0.629], [-1.259, 4.451, -0.629], [-3.777, 5.341, 0.629], [-5.036, 2.67, 0.629], [-3.777, 1.78, 0.629], [-5.036, 6.231, 0.629], [-1.259, 5.341, 0.629], [-2.518, 2.67, 0.629], [-1.259, 1.78, 0.629], [-2.518, 6.231, 0.629], [-6.294, 5.341, 0.629], [-7.553, 2.67, 0.629], [-6.294, 1.78, 0.629], [-7.553, 6.231, 0.629], [-2.518, 0.0, 1.888], [-3.777, 4.451, 1.888], [-2.518, 3.561, 1.888], [-3.777, 0.89, 1.888], [0.0, 0.0, 1.888], [-1.259, 4.451, 1.888], [0.0, 3.561, 1.888], [-1.259, 0.89, 1.888], [-5.036, 0.0, 1.888], [-6.294, 4.451, 1.888], [-5.036, 3.561, 1.888], [-6.294, 0.89, 1.888], [-1.259, 1.78, 3.147], [-2.518, 6.231, 3.147], [-1.259, 5.341, 3.147], [-2.518, 2.67, 3.147], [-6.294, 1.78, 3.147], [-7.553, 6.231, 3.147], [-6.294, 5.341, 3.147], [-7.553, 2.67, 3.147], [-3.777, 1.78, 3.147], [-5.036, 6.231, 3.147], [-3.777, 5.341, 3.147], [-5.036, 2.67, 3.147], [-6.292, 4.448, 4.405], [-3.784, 0.886, 4.406], [-5.044, 0.001, 4.409], [-6.3, 0.89, 4.409], [-3.773, 4.448, 4.412], [-5.033, 3.564, 4.406], [-1.253, 4.441, 4.404], [-2.516, 3.559, 4.409], [0.007, 3.559, 4.408], [-1.263, 0.886, 4.404], [-2.524, -0.001, 4.416], [-7.556, 0.002, 4.408], [-5.038, 6.223, 5.665], [-6.3, 5.34, 5.664], [-7.551, 2.671, 5.666], [-7.559, 6.228, 5.664], [-5.035, 2.668, 5.663], [-1.262, 5.334, 5.667], [-2.516, 2.664, 5.667], [-3.778, 1.782, 5.661], [-1.255, 1.777, 5.668], [-6.293, 1.782, 5.665], [-2.52, 6.223, 5.673], [-3.778, 5.336, 5.672], [-1.263, 4.441, 6.921], [-7.555, 3.558, 6.925], [-7.552, 7.114, 6.921], [-1.254, 0.88, 6.919], [-6.299, 0.886, 6.916], [-2.52, 3.554, 6.923], [-3.773, 0.888, 6.917], [-2.514, 7.118, 6.926], [-6.298, 4.451, 6.922], [-5.042, 3.556, 6.926], [-3.779, 4.443, 6.925], [-5.038, 7.116, 6.926], [-0.006, 6.219, 8.175], [0.002, 2.653, 8.179], [-1.261, 5.354, 8.181], [-6.294, 1.788, 8.184], [-5.039, 2.648, 8.19], [-2.518, 2.649, 8.182], [-2.52, 6.211, 8.186], [-3.782, 5.349, 8.187], [-5.042, 6.206, 8.189], [-1.26, 1.793, 8.178], [-6.302, 5.358, 8.184], [-3.778, 1.787, 8.188], [-0.003, 0.025, 9.365], [-1.259, 4.418, 9.366], [-0.004, 3.589, 9.364], [-6.293, 0.846, 9.369], [-5.039, 3.594, 9.367], [-2.52, 0.023, 9.373], [-6.299, 4.415, 9.366], [-3.777, 4.411, 9.371], [-5.035, 0.025, 9.368], [-1.262, 0.849, 9.361], [-2.516, 3.589, 9.369], [-3.778, 0.845, 9.368], [-0.01, 6.645, 10.648], [-0.007, 3.083, 10.643], [-3.768, 4.928, 10.639], [-3.769, 1.365, 10.639], [-2.513, 6.638, 10.669], [-5.031, 3.076, 10.658], [-1.254, 4.922, 10.666], [-2.499, 3.066, 10.664], [-5.031, 6.643, 10.664], [-6.291, 4.936, 10.66], [-1.253, 1.356, 10.665], [-6.291, 1.366, 10.66], [-5.627, 4.008, 12.752], [-5.627, 0.448, 12.754], [-1.856, 0.441, 12.758], [-1.855, 4.001, 12.756], [-7.516, 2.223, 13.572], [-7.516, 5.783, 13.572], [-3.741, 2.226, 13.576], [-3.741, 5.786, 13.576], [-7.52, 0.441, 15.108], [-7.52, 4.002, 15.108], [-3.743, 4.003, 15.111], [-3.743, 0.442, 15.111], [-1.854, 2.221, 15.773], [-1.854, 5.781, 15.773], [-5.631, 2.221, 15.773], [-5.631, 5.781, 15.773], [-3.745, 0.44, 17.884], [-7.521, 0.44, 17.884], [-3.745, 4.001, 17.884], [-7.521, 4.001, 17.884], [-1.857, 5.782, 18.564], [-5.633, 5.782, 18.563], [-1.857, 2.221, 18.564], [-5.633, 2.221, 18.563], [-1.858, 0.44, 20.13], [-5.635, 0.44, 20.129], [-1.858, 4.0, 20.13], [-5.635, 4.001, 20.129], [-7.523, 5.78, 20.808], [-3.746, 5.78, 20.808], [-7.523, 2.219, 20.808], [-3.746, 2.22, 20.808]]}, "structure_relaxed_in_r2scan": {"lattice_angstrom": [[0.0, 7.121, 0.0], [-7.553, 0.0, 0.0], [0.665, 4.093, 39.707]], "species": ["Sc", "Sc", "Sc", "Sc", "Si", "Si", "Si", "Si", "Si", "Si", "Si", "Si", "Sc", "Sc", "Sc", "Sc", "F", "F", "F", "F", "F", "F", "F", "F", "F", "F", "F", "F", "C", "C", "C", "C", "C", "C", "C", "C", "C", "C", "C", "C", "C", "C", "C", "C", "C", "C", "C", "C", "C", "C", "C", "C", "C", "C", "C", "C", "C", "C", "C", "C", "C", "C", "C", "C", "C", "C", "C", "C", "C", "C", "C", "C", "C", "C", "C", "C", "C", "C", "C", "C", "C", "C", "C", "C", "C", "C", "C", "C", "C", "C", "C", "C", "C", "C", "C", "C", "C", "C", "C", "C", "C", "C", "C", "C", "C", "C", "C", "C", "C", "C", "C", "C", "C", "C", "C", "C", "C", "C", "C", "C", "C", "C", "C", "C", "C", "C", "C", "C", "C", "C", "C", "C", "C", "C", "C", "C", "C", "C", "C", "C", "C", "C", "C", "C", "C", "C", "C", "C", "C", "C", "C", "C", "C", "C", "C", "C", "C", "C", "C", "C", "C", "C", "C", "C", "C", "C", "C", "C", "C", "C", "C", "C", "C", "C", "C", "C", "C", "C", "C", "C", "C", "C", "C", "C", "C", "C", "C", "C", "C", "C", "C", "C", "C", "C", "C", "C", "C", "C", "C", "C", "C", "C", "C", "C", "C", "C", "C", "C", "C", "C", "C", "C", "C", "C", "C", "C", "C", "C", "C", "C", "F", "F", "F", "F", "F", "F", "F", "F", "F", "F", "F", "F", "Sc", "Sc", "Sc", "Sc", "Si", "Si", "Si", "Si", "Si", "Si", "Si", "Si", "Sc", "Sc", "Sc", "Sc", "Sc", "Sc", "Sc", "Sc", "Si", "Si", "Si", "Si", "Si", "Si", "Si", "Si", "Sc", "Sc", "Sc", "Sc"], "cartesian_positions_angstrom": [[-6.28, 3.424, -16.377], [-6.279, -0.133, -16.356], [-2.501, -0.135, -16.324], [-2.502, 3.424, -16.319], [-0.605, 1.62, -15.688], [-0.605, 5.229, -15.694], [-4.399, 1.619, -15.69], [-4.399, 5.229, -15.696], [-0.654, -0.14, -14.063], [-0.524, 3.427, -14.214], [-4.482, 3.427, -14.218], [-4.349, -0.14, -14.065], [-2.502, 1.795, -13.332], [-2.503, 5.009, -13.323], [-6.277, 1.642, -13.391], [-6.278, 5.22, -13.409], [-2.511, 3.37, -12.105], [-2.517, 6.691, -10.628], [0.062, 3.154, -10.656], [-5.093, 3.153, -10.656], [-4.941, 6.706, -10.643], [-7.647, 6.712, -10.642], [-6.296, 1.242, -10.624], [-6.297, 4.92, -10.718], [-1.33, 4.736, -10.562], [-1.319, 1.384, -10.71], [-3.716, 1.388, -10.71], [-3.705, 4.735, -10.563], [-5.027, 2.648, -9.397], [-0.023, 6.188, -9.394], [-2.517, 2.724, -9.312], [-0.007, 2.649, -9.398], [-2.517, 6.184, -9.365], [-5.012, 6.185, -9.393], [-1.278, 5.335, -9.351], [-3.714, 1.897, -9.414], [-1.321, 1.897, -9.414], [-3.756, 5.334, -9.352], [-6.294, 1.808, -9.374], [-6.295, 5.385, -9.418], [-7.565, 0.012, -8.198], [-2.518, 0.02, -8.198], [-2.517, 3.562, -8.136], [-5.033, 3.577, -8.191], [-0.002, 3.577, -8.191], [-5.023, 0.012, -8.198], [-6.294, 4.441, -8.206], [-1.266, 4.434, -8.148], [-6.294, 0.87, -8.194], [-1.266, 0.889, -8.224], [-3.769, 0.889, -8.224], [-3.769, 4.434, -8.148], [-5.034, 6.234, -6.927], [-0.001, 6.234, -6.927], [-5.036, 2.668, -6.931], [-6.294, 5.347, -6.937], [-2.518, 2.678, -6.885], [-6.294, 1.778, -6.93], [0.001, 2.668, -6.932], [-1.256, 5.345, -6.912], [-1.262, 1.784, -6.932], [-2.518, 6.236, -6.922], [-3.773, 1.784, -6.932], [-3.779, 5.345, -6.912], [-5.036, 0.002, -5.668], [-7.552, 3.56, -5.669], [0.001, 0.003, -5.668], [-1.258, 4.452, -5.656], [-3.777, 4.452, -5.656], [-6.294, 0.891, -5.668], [-2.518, 3.557, -5.642], [-5.036, 3.561, -5.669], [-2.518, 0.003, -5.669], [-6.294, 4.451, -5.673], [-3.778, 0.891, -5.672], [-1.257, 0.891, -5.672], [-5.036, 6.232, -4.407], [-2.518, 6.232, -4.406], [-7.552, 6.232, -4.407], [-5.036, 2.67, -4.408], [-2.518, 2.672, -4.395], [-1.257, 5.342, -4.404], [-7.552, 2.67, -4.408], [-1.258, 1.781, -4.407], [-6.294, 5.342, -4.41], [-3.778, 5.342, -4.404], [-3.777, 1.781, -4.407], [-6.294, 1.781, -4.408], [0.0, 0.0, -3.147], [-1.259, 4.451, -3.147], [0.0, 3.561, -3.147], [-1.259, 0.89, -3.147], [-5.036, 0.0, -3.147], [-6.294, 4.451, -3.147], [-5.036, 3.561, -3.147], [-6.294, 0.89, -3.147], [-2.518, 0.0, -3.147], [-3.777, 4.451, -3.147], [-2.518, 3.561, -3.147], [-3.777, 0.89, -3.147], [-6.294, 1.78, -1.888], [0.0, 6.231, -1.888], [-6.294, 5.341, -1.888], [0.0, 2.67, -1.888], [-3.777, 1.78, -1.888], [-5.036, 6.231, -1.888], [-3.777, 5.341, -1.888], [-5.036, 2.67, -1.888], [-1.259, 1.78, -1.888], [-2.518, 6.231, -1.888], [-1.259, 5.341, -1.888], [-2.518, 2.67, -1.888], [-5.036, 3.561, -0.629], [-6.294, 0.89, -0.629], [-5.036, 0.0, -0.629], [-6.294, 4.451, -0.629], [-2.518, 3.561, -0.629], [-3.777, 0.89, -0.629], [-2.518, 0.0, -0.629], [-3.777, 4.451, -0.629], [0.0, 3.561, -0.629], [-1.259, 0.89, -0.629], [0.0, 0.0, -0.629], [-1.259, 4.451, -0.629], [-3.777, 5.341, 0.629], [-5.036, 2.67, 0.629], [-3.777, 1.78, 0.629], [-5.036, 6.231, 0.629], [-1.259, 5.341, 0.629], [-2.518, 2.67, 0.629], [-1.259, 1.78, 0.629], [-2.518, 6.231, 0.629], [-6.294, 5.341, 0.629], [-7.553, 2.67, 0.629], [-6.294, 1.78, 0.629], [-7.553, 6.231, 0.629], [-2.518, 0.0, 1.888], [-3.777, 4.451, 1.888], [-2.518, 3.561, 1.888], [-3.777, 0.89, 1.888], [0.0, 0.0, 1.888], [-1.259, 4.451, 1.888], [0.0, 3.561, 1.888], [-1.259, 0.89, 1.888], [-5.036, 0.0, 1.888], [-6.294, 4.451, 1.888], [-5.036, 3.561, 1.888], [-6.294, 0.89, 1.888], [-1.259, 1.78, 3.147], [-2.518, 6.231, 3.147], [-1.259, 5.341, 3.147], [-2.518, 2.67, 3.147], [-6.294, 1.78, 3.147], [-7.553, 6.231, 3.147], [-6.294, 5.341, 3.147], [-7.553, 2.67, 3.147], [-3.777, 1.78, 3.147], [-5.036, 6.231, 3.147], [-3.777, 5.341, 3.147], [-5.036, 2.67, 3.147], [-6.294, 4.451, 4.406], [-3.776, 0.89, 4.405], [-5.035, 0.0, 4.406], [-6.294, 0.89, 4.406], [-3.776, 4.451, 4.405], [-5.035, 3.561, 4.406], [-1.259, 4.451, 4.406], [-2.518, 3.561, 4.406], [-0.0, 3.561, 4.406], [-1.259, 0.89, 4.406], [-2.518, 0.0, 4.406], [-7.553, 0.0, 4.406], [-5.035, 6.231, 5.667], [-6.294, 5.341, 5.665], [-7.553, 2.67, 5.666], [-7.553, 6.231, 5.666], [-5.035, 2.67, 5.666], [-1.259, 5.341, 5.665], [-2.518, 2.67, 5.667], [-3.777, 1.78, 5.664], [-1.259, 1.78, 5.665], [-6.294, 1.78, 5.665], [-2.518, 6.231, 5.667], [-3.776, 5.34, 5.664], [-1.259, 4.451, 6.922], [-7.553, 3.562, 6.924], [-7.553, 7.122, 6.924], [-1.259, 0.89, 6.923], [-6.294, 0.89, 6.921], [-2.518, 3.562, 6.926], [-3.776, 0.89, 6.92], [-2.518, 7.123, 6.926], [-6.294, 4.45, 6.922], [-5.035, 3.562, 6.925], [-3.776, 4.451, 6.921], [-5.035, 7.123, 6.926], [0.0, 6.218, 8.19], [0.0, 2.658, 8.19], [-1.259, 5.353, 8.184], [-6.294, 1.792, 8.182], [-5.035, 2.655, 8.194], [-2.518, 2.656, 8.195], [-2.518, 6.217, 8.194], [-3.776, 5.351, 8.18], [-5.035, 6.217, 8.194], [-1.259, 1.793, 8.184], [-6.294, 5.353, 8.182], [-3.776, 1.79, 8.18], [-0.001, 0.035, 9.384], [-1.259, 4.424, 9.373], [-0.0, 3.593, 9.387], [-6.295, 0.865, 9.372], [-5.035, 3.593, 9.39], [-2.518, 0.035, 9.389], [-6.294, 4.423, 9.371], [-3.775, 4.423, 9.369], [-5.036, 0.036, 9.388], [-1.26, 0.867, 9.375], [-2.516, 3.592, 9.392], [-3.776, 0.866, 9.372], [-0.002, 6.678, 10.658], [-0.005, 3.113, 10.66], [-3.775, 4.984, 10.596], [-3.777, 1.429, 10.598], [-2.525, 6.693, 10.681], [-5.034, 3.129, 10.684], [-1.254, 4.971, 10.617], [-2.517, 3.125, 10.683], [-5.036, 6.698, 10.684], [-6.295, 4.97, 10.613], [-1.255, 1.418, 10.618], [-6.295, 1.412, 10.615], [-5.614, 3.959, 13.378], [-5.614, 0.398, 13.376], [-1.839, 0.398, 13.376], [-1.839, 3.959, 13.374], [-7.504, 2.178, 13.958], [-7.504, 5.739, 13.958], [-3.726, 2.178, 13.958], [-3.726, 5.739, 13.958], [-7.504, 0.398, 15.555], [-7.503, 3.959, 15.554], [-3.726, 3.959, 15.555], [-3.725, 0.398, 15.556], [-1.838, 2.177, 16.193], [-1.838, 5.741, 16.193], [-5.615, 2.181, 16.188], [-5.615, 5.736, 16.189], [-3.722, 0.398, 18.325], [-7.507, 0.398, 18.324], [-3.723, 3.958, 18.323], [-7.505, 3.958, 18.323], [-1.838, 5.737, 18.998], [-5.614, 5.74, 18.982], [-1.838, 2.18, 18.997], [-5.614, 2.177, 18.982], [-1.838, 0.398, 20.589], [-5.614, 0.397, 20.564], [-1.837, 3.959, 20.591], [-5.614, 3.958, 20.57], [-7.5, 5.737, 21.243], [-3.729, 5.737, 21.242], [-7.5, 2.179, 21.241], [-3.728, 2.179, 21.24]]}}, {"contact_face": "(021)", "contact_strains_percent": [-2.5, -6.4], "area_angstrom2": 44.8, "formula": "C120F20Sc20Si16", "electron_barrier_eV": 1.02, "hole_barrier_eV": 4.28, "interface_energy_J_per_m2": -5.16, "k_mesh": [4, 4, 1], "largest_force_eV_per_angstrom": 0.268, "relaxation_settled": true, "thickest_mixed_layer_angstrom": 0.0, "contact_atoms": 36, "contact_atoms_over_3.6_angstrom_from_the_semiconductors": 35, "structure_from_the_learned_potential": {"lattice_angstrom": [[-5.035, 3.561, 0.0], [-2.518, -7.121, 0.0], [0.476, -4.262, 32.532]], "species": ["Sc", "Sc", "Sc", "Sc", "Si", "Si", "Si", "Si", "Sc", "Sc", "Sc", "Sc", "F", "F", "F", "F", "F", "F", "F", "F", "F", "F", "C", "C", "C", "C", "C", "C", "C", "C", "C", "C", "C", "C", "C", "C", "C", "C", "C", "C", "C", "C", "C", "C", "C", "C", "C", "C", "C", "C", "C", "C", "C", "C", "C", "C", "C", "C", "C", "C", "C", "C", "C", "C", "C", "C", "C", "C", "C", "C", "C", "C", "C", "C", "C", "C", "C", "C", "C", "C", "C", "C", "C", "C", "C", "C", "C", "C", "C", "C", "C", "C", "C", "C", "C", "C", "C", "C", "C", "C", "C", "C", "C", "C", "C", "C", "C", "C", "C", "C", "C", "C", "C", "C", "C", "C", "C", "C", "C", "C", "C", "C", "C", "C", "C", "C", "C", "C", "C", "C", "C", "C", "C", "C", "C", "C", "C", "C", "C", "C", "C", "C", "F", "F", "F", "F", "F", "F", "F", "F", "F", "F", "Sc", "Sc", "Sc", "Sc", "Si", "Si", "Si", "Si", "Sc", "Sc", "Sc", "Sc", "Si", "Si", "Si", "Si", "Sc", "Sc", "Sc", "Sc", "Si", "Si", "Si", "Si"], "cartesian_positions_angstrom": [[-4.658, -4.818, -13.306], [-3.386, -1.27, -13.286], [-1.468, -3.815, -13.123], [-0.204, -0.243, -13.123], [-4.421, 1.04, -11.954], [-5.696, -2.516, -11.915], [-3.483, -3.235, -11.348], [-2.19, 0.387, -11.351], [-1.381, -1.884, -10.361], [-2.618, -5.423, -10.207], [-4.401, -0.943, -10.149], [-5.748, -4.516, -10.138], [-6.274, -2.214, -8.175], [-3.744, 1.345, -8.181], [-3.767, -2.213, -8.162], [-3.794, -5.795, -8.157], [-1.28, -2.238, -8.157], [-5.023, 3.159, -8.146], [-2.542, -3.947, -8.131], [-2.512, -0.384, -8.124], [-5.019, -3.914, -8.093], [-5.039, -0.36, -8.088], [-3.771, 1.821, -6.852], [-6.3, -1.736, -6.851], [-1.261, -1.741, -6.852], [-2.52, -4.475, -6.853], [-3.771, -1.743, -6.849], [-3.778, -5.304, -6.848], [-5.035, 2.642, -6.854], [-2.52, -0.916, -6.845], [-5.031, -0.923, -6.823], [-5.035, -4.482, -6.826], [-3.77, 0.876, -5.66], [-6.296, -2.683, -5.666], [-2.515, 0.017, -5.658], [-1.258, -2.683, -5.668], [-3.77, -2.685, -5.667], [-1.257, 0.872, -5.659], [-2.517, -3.545, -5.662], [-5.027, 0.019, -5.649], [-5.035, -3.543, -5.652], [-7.553, -3.546, -5.671], [-3.776, 1.782, -4.397], [-3.774, -5.333, -4.402], [-6.299, -1.78, -4.402], [-1.26, -1.776, -4.404], [-2.516, -4.448, -4.399], [-5.033, 2.669, -4.409], [-3.773, -1.782, -4.401], [-2.521, -0.886, -4.399], [-5.035, -0.894, -4.399], [-5.034, -4.454, -4.401], [-2.518, 0.0, -3.147], [-3.777, -2.67, -3.147], [-5.036, -3.561, -3.147], [-3.777, 0.89, -3.147], [0.0, 0.0, -3.147], [-1.259, -2.67, -3.147], [-2.518, -3.561, -3.147], [-1.259, 0.89, -3.147], [-5.036, 0.0, -3.147], [-6.294, -2.67, -3.147], [-3.777, -5.341, -1.888], [-2.518, -0.89, -1.888], [-3.777, -1.78, -1.888], [-5.036, -4.451, -1.888], [-6.294, -1.78, -1.888], [-5.036, 2.67, -1.888], [-1.259, -1.78, -1.888], [-2.518, -4.451, -1.888], [-3.777, 1.78, -1.888], [-5.036, -0.89, -1.888], [-2.518, -3.561, -0.629], [-1.259, 0.89, -0.629], [-2.518, 0.0, -0.629], [-3.777, -2.67, -0.629], [-5.036, 0.0, -0.629], [-6.294, -2.67, -0.629], [0.0, 0.0, -0.629], [-1.259, -2.67, -0.629], [-5.036, -3.561, -0.629], [-3.777, 0.89, -0.629], [-1.259, -1.78, 0.629], [-2.518, -4.451, 0.629], [-3.777, -5.341, 0.629], [-2.518, -0.89, 0.629], [-3.777, 1.78, 0.629], [-5.036, -0.89, 0.629], [-6.294, -1.78, 0.629], [-5.036, 2.67, 0.629], [-3.777, -1.78, 0.629], [-5.036, -4.451, 0.629], [0.0, 0.0, 1.888], [-1.259, -2.67, 1.888], [-2.518, -3.561, 1.888], [-1.259, 0.89, 1.888], [-5.036, -3.561, 1.888], [-3.777, 0.89, 1.888], [-5.036, 0.0, 1.888], [-6.294, -2.67, 1.888], [-2.518, 0.0, 1.888], [-3.777, -2.67, 1.888], [-6.294, -1.78, 3.147], [-5.036, 2.67, 3.147], [-1.259, -1.78, 3.147], [-2.518, -4.451, 3.147], [-3.777, -1.78, 3.147], [-5.036, -4.451, 3.147], [-3.777, 1.78, 3.147], [-5.036, -0.89, 3.147], [-3.777, -5.341, 3.147], [-2.518, -0.89, 3.147], [-2.521, -3.556, 4.395], [-3.781, -2.67, 4.404], [-6.292, -2.677, 4.4], [-3.771, 0.888, 4.402], [-5.033, -3.562, 4.403], [-2.516, -7.121, 4.403], [-5.038, 0.002, 4.408], [-2.515, -0.007, 4.393], [-3.776, -6.24, 4.408], [-1.264, -2.669, 4.403], [-2.52, -4.465, 5.648], [-5.043, 2.658, 5.662], [-5.038, -0.907, 5.662], [-5.034, -4.464, 5.66], [-2.52, -0.911, 5.66], [-6.294, -1.766, 5.67], [-3.782, 1.8, 5.671], [-3.783, -1.765, 5.668], [-3.78, -5.324, 5.67], [-1.256, -1.766, 5.678], [-2.521, -3.526, 6.822], [-2.52, -7.093, 6.84], [-6.294, -2.715, 6.848], [-2.519, 0.029, 6.833], [-5.037, -3.532, 6.843], [-3.777, 0.861, 6.86], [-3.776, -2.706, 6.854], [-5.028, 0.027, 6.851], [-1.263, 0.846, 6.85], [-1.256, -2.713, 6.866], [-2.532, -4.114, 8.076], [-2.52, -0.545, 8.094], [-5.04, 3.033, 8.114], [-5.04, -4.067, 8.116], [-4.999, -0.51, 8.128], [-3.758, 1.338, 8.17], [-6.31, -2.236, 8.159], [-3.768, -2.25, 8.186], [-3.798, -5.807, 8.176], [-1.266, -2.266, 8.214], [-1.428, 0.015, 10.104], [-2.705, -3.476, 10.173], [-4.563, 0.942, 10.258], [-5.724, -2.546, 10.315], [-4.944, -4.844, 11.314], [-3.651, -1.222, 11.366], [-2.719, -5.513, 11.909], [-1.445, -1.928, 11.955], [-5.681, -0.65, 13.12], [-4.41, 2.912, 13.115], [-3.754, -3.202, 13.287], [-2.48, 0.374, 13.305], [-1.652, -1.894, 14.449], [-2.904, -5.458, 14.448], [-4.507, 0.956, 15.037], [-5.762, -2.608, 15.038], [-3.659, -1.313, 16.192], [-4.917, -4.877, 16.189], [-0.488, -0.284, 16.34], [-1.744, -3.849, 16.337], [-4.675, 1.007, 17.488], [-5.932, -2.557, 17.491], [-2.496, 0.298, 18.08], [-3.752, -3.27, 18.077]]}, "structure_relaxed_in_r2scan": {"lattice_angstrom": [[-5.035, 3.561, 0.0], [-2.518, -7.121, 0.0], [0.776, -4.349, 33.207]], "species": ["Sc", "Sc", "Sc", "Sc", "Si", "Si", "Si", "Si", "Sc", "Sc", "Sc", "Sc", "F", "F", "F", "F", "F", "F", "F", "F", "F", "F", "C", "C", "C", "C", "C", "C", "C", "C", "C", "C", "C", "C", "C", "C", "C", "C", "C", "C", "C", "C", "C", "C", "C", "C", "C", "C", "C", "C", "C", "C", "C", "C", "C", "C", "C", "C", "C", "C", "C", "C", "C", "C", "C", "C", "C", "C", "C", "C", "C", "C", "C", "C", "C", "C", "C", "C", "C", "C", "C", "C", "C", "C", "C", "C", "C", "C", "C", "C", "C", "C", "C", "C", "C", "C", "C", "C", "C", "C", "C", "C", "C", "C", "C", "C", "C", "C", "C", "C", "C", "C", "C", "C", "C", "C", "C", "C", "C", "C", "C", "C", "C", "C", "C", "C", "C", "C", "C", "C", "C", "C", "C", "C", "C", "C", "C", "C", "C", "C", "C", "C", "F", "F", "F", "F", "F", "F", "F", "F", "F", "F", "Sc", "Sc", "Sc", "Sc", "Si", "Si", "Si", "Si", "Sc", "Sc", "Sc", "Sc", "Si", "Si", "Si", "Si", "Sc", "Sc", "Sc", "Sc", "Si", "Si", "Si", "Si"], "cartesian_positions_angstrom": [[-4.95, -4.825, -13.592], [-3.668, -1.186, -13.599], [-1.735, -3.759, -13.411], [-0.495, -0.238, -13.406], [-4.723, 1.097, -12.184], [-5.916, -2.495, -12.473], [-3.772, -3.159, -11.648], [-2.558, 0.406, -11.548], [-1.709, -1.854, -10.57], [-2.937, -5.424, -10.686], [-4.858, -0.96, -10.468], [-6.035, -4.332, -10.441], [-6.259, -2.343, -9.626], [-3.82, 1.364, -8.154], [-3.711, -2.279, -8.138], [-3.852, -5.737, -8.218], [-1.226, -2.188, -8.179], [-4.991, 3.322, -8.044], [-2.404, -4.016, -8.178], [-2.54, -0.35, -8.092], [-5.131, -3.824, -8.072], [-5.065, -0.463, -8.194], [-3.778, 1.84, -6.86], [-6.29, -1.828, -6.803], [-1.253, -1.71, -6.872], [-2.452, -4.553, -6.889], [-3.783, -1.763, -6.867], [-3.774, -5.288, -6.908], [-5.022, 2.688, -6.835], [-2.534, -0.909, -6.85], [-5.091, -1.01, -6.871], [-5.042, -4.445, -6.852], [-3.786, 0.882, -5.678], [-6.29, -2.673, -5.624], [-2.524, 0.022, -5.666], [-1.256, -2.684, -5.694], [-3.77, -2.692, -5.672], [-1.26, 0.886, -5.687], [-2.508, -3.558, -5.7], [-5.039, 0.009, -5.706], [-5.037, -3.549, -5.638], [-7.549, -3.538, -5.635], [-3.78, 1.784, -4.406], [-3.775, -5.337, -4.413], [-6.291, -1.786, -4.378], [-1.259, -1.779, -4.41], [-2.51, -4.453, -4.411], [-5.042, 2.67, -4.399], [-3.776, -1.776, -4.41], [-2.519, -0.888, -4.409], [-5.039, -0.89, -4.413], [-5.031, -4.457, -4.399], [-2.518, 0.0, -3.147], [-3.777, -2.67, -3.147], [-5.036, -3.561, -3.147], [-3.777, 0.89, -3.147], [0.0, 0.0, -3.147], [-1.259, -2.67, -3.147], [-2.518, -3.561, -3.147], [-1.259, 0.89, -3.147], [-5.036, 0.0, -3.147], [-6.294, -2.67, -3.147], [-3.777, -5.341, -1.888], [-2.518, -0.89, -1.888], [-3.777, -1.78, -1.888], [-5.036, -4.451, -1.888], [-6.294, -1.78, -1.888], [-5.036, 2.67, -1.888], [-1.259, -1.78, -1.888], [-2.518, -4.451, -1.888], [-3.777, 1.78, -1.888], [-5.036, -0.89, -1.888], [-2.518, -3.561, -0.629], [-1.259, 0.89, -0.629], [-2.518, 0.0, -0.629], [-3.777, -2.67, -0.629], [-5.036, 0.0, -0.629], [-6.294, -2.67, -0.629], [0.0, 0.0, -0.629], [-1.259, -2.67, -0.629], [-5.036, -3.561, -0.629], [-3.777, 0.89, -0.629], [-1.259, -1.78, 0.629], [-2.518, -4.451, 0.629], [-3.777, -5.341, 0.629], [-2.518, -0.89, 0.629], [-3.777, 1.78, 0.629], [-5.036, -0.89, 0.629], [-6.294, -1.78, 0.629], [-5.036, 2.67, 0.629], [-3.777, -1.78, 0.629], [-5.036, -4.451, 0.629], [0.0, 0.0, 1.888], [-1.259, -2.67, 1.888], [-2.518, -3.561, 1.888], [-1.259, 0.89, 1.888], [-5.036, -3.561, 1.888], [-3.777, 0.89, 1.888], [-5.036, 0.0, 1.888], [-6.294, -2.67, 1.888], [-2.518, 0.0, 1.888], [-3.777, -2.67, 1.888], [-6.294, -1.78, 3.147], [-5.036, 2.67, 3.147], [-1.259, -1.78, 3.147], [-2.518, -4.451, 3.147], [-3.777, -1.78, 3.147], [-5.036, -4.451, 3.147], [-3.777, 1.78, 3.147], [-5.036, -0.89, 3.147], [-3.777, -5.341, 3.147], [-2.518, -0.89, 3.147], [-2.516, -3.558, 4.414], [-3.779, -2.672, 4.412], [-6.295, -2.669, 4.412], [-3.775, 0.886, 4.414], [-5.035, -3.56, 4.408], [-2.511, -7.117, 4.398], [-5.04, 0.005, 4.41], [-2.522, 0.004, 4.4], [-3.776, -6.235, 4.405], [-1.26, -2.664, 4.379], [-2.517, -4.457, 5.708], [-5.038, 2.646, 5.63], [-5.046, -0.89, 5.697], [-5.03, -4.467, 5.668], [-2.517, -0.898, 5.641], [-6.299, -1.762, 5.697], [-3.772, 1.786, 5.69], [-3.783, -1.753, 5.67], [-3.77, -5.333, 5.678], [-1.266, -1.774, 5.626], [-2.465, -3.437, 6.874], [-2.532, -7.138, 6.83], [-6.305, -2.736, 6.872], [-2.507, -0.008, 6.859], [-5.023, -3.532, 6.851], [-3.775, 0.835, 6.913], [-3.773, -2.681, 6.867], [-5.099, 0.104, 6.884], [-1.256, 0.83, 6.862], [-1.264, -2.621, 6.803], [-2.494, -3.991, 8.2], [-2.425, -0.628, 8.079], [-5.081, 2.919, 8.041], [-5.022, -4.096, 8.092], [-5.134, -0.442, 8.164], [-3.702, 1.272, 8.229], [-6.342, -2.262, 8.178], [-3.85, -2.176, 8.14], [-3.724, -5.812, 8.157], [-1.196, -2.135, 9.61], [-1.411, -0.139, 10.415], [-2.58, -3.515, 10.467], [-4.5, 0.967, 10.663], [-5.732, -2.635, 10.533], [-4.874, -4.881, 11.534], [-3.678, -1.308, 11.624], [-2.71, -5.577, 12.162], [-1.528, -1.972, 12.453], [-5.706, -0.709, 13.387], [-4.425, 2.884, 13.387], [-3.77, -3.285, 13.578], [-2.493, 0.352, 13.572], [-1.689, -1.934, 14.808], [-2.911, -5.526, 14.749], [-4.503, 0.913, 15.336], [-5.746, -2.649, 15.334], [-3.697, -1.358, 16.537], [-4.934, -4.908, 16.528], [-0.45, -0.34, 16.649], [-1.73, -3.913, 16.654], [-4.68, 0.948, 17.85], [-5.954, -2.611, 17.851], [-2.458, 0.237, 18.38], [-3.753, -3.297, 18.434]]}}, {"contact_face": "(130)", "contact_strains_percent": [-2.7, -2.8], "area_angstrom2": 53.8, "formula": "C144F24Sc24Si20", "electron_barrier_eV": 2.71, "hole_barrier_eV": 2.59, "interface_energy_J_per_m2": -5.69, "k_mesh": [4, 4, 1], "largest_force_eV_per_angstrom": 0.091, "relaxation_settled": true, "thickest_mixed_layer_angstrom": 0.0, "contact_atoms": 44, "contact_atoms_over_3.6_angstrom_from_the_semiconductors": 40, "structure_from_the_learned_potential": {"lattice_angstrom": [[0.0, 7.121, 0.0], [-7.553, 0.0, 0.0], [3.409, -3.031, 33.332]], "species": ["Sc", "Sc", "Sc", "Sc", "Si", "Si", "Si", "Si", "Sc", "Sc", "Sc", "Sc", "F", "F", "F", "F", "F", "F", "F", "F", "F", "F", "F", "F", "C", "C", "C", "C", "C", "C", "C", "C", "C", "C", "C", "C", "C", "C", "C", "C", "C", "C", "C", "C", "C", "C", "C", "C", "C", "C", "C", "C", "C", "C", "C", "C", "C", "C", "C", "C", "C", "C", "C", "C", "C", "C", "C", "C", "C", "C", "C", "C", "C", "C", "C", "C", "C", "C", "C", "C", "C", "C", "C", "C", "C", "C", "C", "C", "C", "C", "C", "C", "C", "C", "C", "C", "C", "C", "C", "C", "C", "C", "C", "C", "C", "C", "C", "C", "C", "C", "C", "C", "C", "C", "C", "C", "C", "C", "C", "C", "C", "C", "C", "C", "C", "C", "C", "C", "C", "C", "C", "C", "C", "C", "C", "C", "C", "C", "C", "C", "C", "C", "C", "C", "C", "C", "C", "C", "C", "C", "C", "C", "C", "C", "C", "C", "C", "C", "C", "C", "C", "C", "C", "C", "C", "C", "C", "C", "F", "F", "F", "F", "F", "F", "F", "F", "F", "F", "F", "F", "Sc", "Sc", "Sc", "Sc", "Si", "Si", "Si", "Si", "Sc", "Sc", "Sc", "Sc", "Si", "Si", "Si", "Si", "Sc", "Sc", "Sc", "Sc", "Si", "Si", "Si", "Si", "Sc", "Sc", "Sc", "Sc", "Si", "Si", "Si", "Si"], "cartesian_positions_angstrom": [[-2.601, 3.74, -12.989], [-2.601, 0.18, -12.989], [-7.318, 5.513, -12.656], [-7.318, 1.953, -12.656], [-4.486, 1.962, -11.988], [-4.485, 5.522, -11.987], [-0.797, 3.726, -11.024], [-0.797, 0.165, -11.024], [-5.687, 3.745, -10.335], [-5.687, 0.185, -10.335], [-2.5, 5.526, -10.075], [-2.5, 1.966, -10.076], [-6.296, 4.968, -8.235], [-6.298, 1.421, -8.239], [-3.781, 1.388, -8.191], [-1.266, 1.379, -8.19], [-3.779, 4.942, -8.187], [-1.254, 4.948, -8.193], [-5.016, 3.252, -8.079], [-2.523, 6.788, -8.077], [-5.017, 6.807, -8.082], [-2.523, 3.232, -8.078], [0.002, 6.814, -8.055], [0.005, 3.25, -8.057], [-6.293, 5.376, -6.881], [-6.299, 1.816, -6.881], [-3.776, 5.386, -6.853], [-3.776, 1.827, -6.855], [-1.262, 1.822, -6.86], [-1.258, 5.384, -6.86], [-5.039, 6.207, -6.838], [-7.551, 6.207, -6.836], [-0.002, 2.648, -6.836], [-5.04, 2.647, -6.839], [-2.516, 6.204, -6.82], [-2.518, 2.648, -6.822], [-6.294, 4.429, -5.676], [-6.292, 0.871, -5.676], [-3.775, 0.877, -5.666], [-1.257, 4.434, -5.669], [-3.778, 4.434, -5.667], [-1.259, 0.874, -5.667], [-5.035, 0.017, -5.654], [-5.037, 3.575, -5.656], [-2.517, 3.578, -5.646], [-7.551, 0.012, -5.65], [-7.551, 3.569, -5.647], [-2.516, 0.02, -5.65], [-6.291, 5.342, -4.406], [-6.298, 1.778, -4.404], [0.003, 6.233, -4.397], [-3.78, 5.345, -4.402], [-3.778, 1.781, -4.401], [-1.258, 5.344, -4.404], [-1.256, 1.781, -4.404], [-5.038, 2.668, -4.399], [-7.553, 2.673, -4.397], [-5.037, 6.234, -4.398], [-2.517, 6.233, -4.398], [-2.517, 2.67, -4.396], [0.0, 0.0, -3.147], [-1.259, 4.451, -3.147], [0.0, 3.561, -3.147], [-1.259, 0.89, -3.147], [-5.036, 0.0, -3.147], [-6.294, 4.451, -3.147], [-5.036, 3.561, -3.147], [-6.294, 0.89, -3.147], [-2.518, 0.0, -3.147], [-3.777, 4.451, -3.147], [-2.518, 3.561, -3.147], [-3.777, 0.89, -3.147], [-6.294, 1.78, -1.888], [0.0, 6.231, -1.888], [-6.294, 5.341, -1.888], [0.0, 2.67, -1.888], [-3.777, 1.78, -1.888], [-5.036, 6.231, -1.888], [-3.777, 5.341, -1.888], [-5.036, 2.67, -1.888], [-1.259, 1.78, -1.888], [-2.518, 6.231, -1.888], [-1.259, 5.341, -1.888], [-2.518, 2.67, -1.888], [-5.036, 3.561, -0.629], [-6.294, 0.89, -0.629], [-5.036, 0.0, -0.629], [-6.294, 4.451, -0.629], [-2.518, 3.561, -0.629], [-3.777, 0.89, -0.629], [-2.518, 0.0, -0.629], [-3.777, 4.451, -0.629], [0.0, 3.561, -0.629], [-1.259, 0.89, -0.629], [0.0, 0.0, -0.629], [-1.259, 4.451, -0.629], [-3.777, 5.341, 0.629], [-5.036, 2.67, 0.629], [-3.777, 1.78, 0.629], [-5.036, 6.231, 0.629], [-1.259, 5.341, 0.629], [-2.518, 2.67, 0.629], [-1.259, 1.78, 0.629], [-2.518, 6.231, 0.629], [-6.294, 5.341, 0.629], [-7.553, 2.67, 0.629], [-6.294, 1.78, 0.629], [-7.553, 6.231, 0.629], [-2.518, 0.0, 1.888], [-3.777, 4.451, 1.888], [-2.518, 3.561, 1.888], [-3.777, 0.89, 1.888], [0.0, 0.0, 1.888], [-1.259, 4.451, 1.888], [0.0, 3.561, 1.888], [-1.259, 0.89, 1.888], [-5.036, 0.0, 1.888], [-6.294, 4.451, 1.888], [-5.036, 3.561, 1.888], [-6.294, 0.89, 1.888], [-1.259, 1.78, 3.147], [-2.518, 6.231, 3.147], [-1.259, 5.341, 3.147], [-2.518, 2.67, 3.147], [-6.294, 1.78, 3.147], [-7.553, 6.231, 3.147], [-6.294, 5.341, 3.147], [-7.553, 2.67, 3.147], [-3.777, 1.78, 3.147], [-5.036, 6.231, 3.147], [-3.777, 5.341, 3.147], [-5.036, 2.67, 3.147], [-5.034, 3.562, 4.398], [0.001, 0.002, 4.393], [-2.517, -0.001, 4.398], [-2.516, 3.561, 4.392], [0.002, 3.562, 4.397], [-5.039, 0.002, 4.392], [-3.775, 4.45, 4.404], [-1.257, 4.445, 4.402], [-6.297, 0.888, 4.408], [-3.776, 0.884, 4.4], [-6.292, 4.449, 4.402], [-1.258, 0.883, 4.399], [-5.039, 2.664, 5.65], [-5.036, 6.23, 5.649], [-7.553, 6.222, 5.649], [-2.518, 2.655, 5.647], [-2.515, 6.212, 5.647], [-7.554, 2.662, 5.655], [-1.256, 5.361, 5.664], [-3.776, 5.359, 5.673], [-3.78, 1.797, 5.67], [-6.297, 5.367, 5.676], [-1.258, 1.796, 5.665], [-6.297, 1.805, 5.677], [-7.546, 0.027, 6.835], [-2.519, 3.582, 6.827], [-5.038, 3.583, 6.841], [-2.52, 0.024, 6.824], [-0.001, 3.589, 6.837], [-5.04, 0.026, 6.843], [-3.778, 4.405, 6.861], [-1.263, 4.409, 6.853], [-3.777, 0.844, 6.858], [-1.258, 0.846, 6.852], [-6.295, 4.413, 6.875], [-6.296, 0.86, 6.879], [-5.028, 2.971, 8.053], [-5.043, 6.531, 8.062], [0.006, 6.539, 8.073], [-2.496, 2.987, 8.078], [-0.018, 2.99, 8.078], [-2.5, 6.551, 8.075], [-3.778, 4.826, 8.197], [-3.768, 1.278, 8.189], [-1.26, 1.289, 8.188], [-1.258, 4.843, 8.191], [-6.301, 4.805, 8.234], [-6.31, 1.249, 8.236], [-2.539, 4.261, 10.074], [-2.539, 0.701, 10.072], [-6.914, 6.039, 10.332], [-6.914, 2.48, 10.332], [-4.247, 6.062, 11.016], [-4.247, 2.501, 11.016], [-0.557, 4.266, 11.985], [-0.557, 0.706, 11.984], [-5.275, 4.273, 12.651], [-5.275, 0.713, 12.651], [-2.443, 6.049, 12.983], [-2.443, 2.488, 12.984], [-7.188, 6.049, 13.344], [-7.188, 2.488, 13.344], [-3.559, 4.27, 14.784], [-3.559, 0.709, 14.784], [-0.704, 4.268, 15.142], [-0.704, 0.708, 15.142], [-5.485, 6.049, 15.562], [-5.485, 2.488, 15.562], [-2.583, 6.049, 16.016], [-2.583, 2.488, 16.016], [-6.604, 4.27, 17.312], [-6.604, 0.709, 17.312], [-3.701, 4.268, 17.766], [-3.701, 0.708, 17.766], [-0.93, 6.048, 18.185], [-0.93, 2.488, 18.185], [-5.628, 6.05, 18.544], [-5.628, 2.489, 18.544], [-1.997, 4.268, 19.985], [-1.997, 0.708, 19.985]]}, "structure_relaxed_in_r2scan": {"lattice_angstrom": [[0.0, 7.121, 0.0], [-7.553, 0.0, 0.0], [3.284, -4.117, 33.858]], "species": ["Sc", "Sc", "Sc", "Sc", "Si", "Si", "Si", "Si", "Sc", "Sc", "Sc", "Sc", "F", "F", "F", "F", "F", "F", "F", "F", "F", "F", "F", "F", "C", "C", "C", "C", "C", "C", "C", "C", "C", "C", "C", "C", "C", "C", "C", "C", "C", "C", "C", "C", "C", "C", "C", "C", "C", "C", "C", "C", "C", "C", "C", "C", "C", "C", "C", "C", "C", "C", "C", "C", "C", "C", "C", "C", "C", "C", "C", "C", "C", "C", "C", "C", "C", "C", "C", "C", "C", "C", "C", "C", "C", "C", "C", "C", "C", "C", "C", "C", "C", "C", "C", "C", "C", "C", "C", "C", "C", "C", "C", "C", "C", "C", "C", "C", "C", "C", "C", "C", "C", "C", "C", "C", "C", "C", "C", "C", "C", "C", "C", "C", "C", "C", "C", "C", "C", "C", "C", "C", "C", "C", "C", "C", "C", "C", "C", "C", "C", "C", "C", "C", "C", "C", "C", "C", "C", "C", "C", "C", "C", "C", "C", "C", "C", "C", "C", "C", "C", "C", "C", "C", "C", "C", "C", "C", "F", "F", "F", "F", "F", "F", "F", "F", "F", "F", "F", "F", "Sc", "Sc", "Sc", "Sc", "Si", "Si", "Si", "Si", "Sc", "Sc", "Sc", "Sc", "Si", "Si", "Si", "Si", "Sc", "Sc", "Sc", "Sc", "Si", "Si", "Si", "Si", "Sc", "Sc", "Sc", "Sc", "Si", "Si", "Si", "Si"], "cartesian_positions_angstrom": [[-2.489, 4.427, -13.285], [-2.49, 0.865, -13.286], [-7.279, 6.209, -12.827], [-7.28, 2.648, -12.829], [-4.44, 2.661, -12.322], [-4.439, 6.22, -12.325], [-0.766, 4.417, -11.214], [-0.765, 0.858, -11.215], [-5.663, 4.451, -10.468], [-5.663, 0.886, -10.471], [-2.438, 6.192, -10.124], [-2.436, 2.628, -10.121], [-6.274, 4.996, -8.275], [-6.277, 1.434, -8.276], [-3.694, 0.958, -9.835], [-1.308, 1.444, -8.235], [-3.698, 4.53, -9.827], [-1.31, 5.006, -8.236], [-4.933, 3.267, -8.116], [-2.613, 6.861, -8.07], [-4.935, 6.827, -8.117], [-2.615, 3.299, -8.071], [-0.015, 6.856, -8.05], [-0.015, 3.293, -8.049], [-6.27, 5.399, -6.906], [-6.27, 1.838, -6.906], [-3.775, 5.328, -6.833], [-3.776, 1.767, -6.832], [-1.287, 1.841, -6.886], [-1.287, 5.402, -6.887], [-4.969, 6.178, -6.864], [-7.555, 6.208, -6.86], [-0.002, 2.647, -6.858], [-4.969, 2.617, -6.864], [-2.587, 6.172, -6.818], [-2.588, 2.61, -6.817], [-6.284, 4.435, -5.702], [-6.284, 0.874, -5.702], [-3.78, 0.892, -5.65], [-1.27, 4.434, -5.692], [-3.78, 4.452, -5.652], [-1.27, 0.873, -5.691], [-5.025, 0.012, -5.673], [-5.026, 3.572, -5.673], [-2.532, 3.575, -5.658], [-7.552, 0.011, -5.667], [-7.552, 3.572, -5.666], [-2.533, 0.015, -5.656], [-6.293, 5.347, -4.418], [-6.294, 1.786, -4.418], [0.001, 6.234, -4.408], [-3.778, 5.334, -4.385], [-3.779, 1.774, -4.384], [-1.259, 5.346, -4.414], [-1.259, 1.786, -4.414], [-5.037, 2.669, -4.406], [-7.552, 2.674, -4.408], [-5.036, 6.23, -4.407], [-2.52, 6.23, -4.399], [-2.52, 2.669, -4.399], [0.0, 0.0, -3.147], [-1.259, 4.451, -3.147], [0.0, 3.561, -3.147], [-1.259, 0.89, -3.147], [-5.036, 0.0, -3.147], [-6.294, 4.451, -3.147], [-5.036, 3.561, -3.147], [-6.294, 0.89, -3.147], [-2.518, 0.0, -3.147], [-3.777, 4.451, -3.147], [-2.518, 3.561, -3.147], [-3.777, 0.89, -3.147], [-6.294, 1.78, -1.888], [0.0, 6.231, -1.888], [-6.294, 5.341, -1.888], [0.0, 2.67, -1.888], [-3.777, 1.78, -1.888], [-5.036, 6.231, -1.888], [-3.777, 5.341, -1.888], [-5.036, 2.67, -1.888], [-1.259, 1.78, -1.888], [-2.518, 6.231, -1.888], [-1.259, 5.341, -1.888], [-2.518, 2.67, -1.888], [-5.036, 3.561, -0.629], [-6.294, 0.89, -0.629], [-5.036, 0.0, -0.629], [-6.294, 4.451, -0.629], [-2.518, 3.561, -0.629], [-3.777, 0.89, -0.629], [-2.518, 0.0, -0.629], [-3.777, 4.451, -0.629], [0.0, 3.561, -0.629], [-1.259, 0.89, -0.629], [0.0, 0.0, -0.629], [-1.259, 4.451, -0.629], [-3.777, 5.341, 0.629], [-5.036, 2.67, 0.629], [-3.777, 1.78, 0.629], [-5.036, 6.231, 0.629], [-1.259, 5.341, 0.629], [-2.518, 2.67, 0.629], [-1.259, 1.78, 0.629], [-2.518, 6.231, 0.629], [-6.294, 5.341, 0.629], [-7.553, 2.67, 0.629], [-6.294, 1.78, 0.629], [-7.553, 6.231, 0.629], [-2.518, 0.0, 1.888], [-3.777, 4.451, 1.888], [-2.518, 3.561, 1.888], [-3.777, 0.89, 1.888], [0.0, 0.0, 1.888], [-1.259, 4.451, 1.888], [0.0, 3.561, 1.888], [-1.259, 0.89, 1.888], [-5.036, 0.0, 1.888], [-6.294, 4.451, 1.888], [-5.036, 3.561, 1.888], [-6.294, 0.89, 1.888], [-1.259, 1.78, 3.147], [-2.518, 6.231, 3.147], [-1.259, 5.341, 3.147], [-2.518, 2.67, 3.147], [-6.294, 1.78, 3.147], [-7.553, 6.231, 3.147], [-6.294, 5.341, 3.147], [-7.553, 2.67, 3.147], [-3.777, 1.78, 3.147], [-5.036, 6.231, 3.147], [-3.777, 5.341, 3.147], [-5.036, 2.67, 3.147], [-5.037, 3.558, 4.407], [-0.0, 0.001, 4.407], [-2.516, 0.001, 4.4], [-2.516, 3.562, 4.4], [-0.0, 3.561, 4.406], [-5.037, -0.003, 4.407], [-3.777, 4.445, 4.413], [-1.257, 4.457, 4.386], [-6.295, 0.885, 4.418], [-3.776, 0.884, 4.413], [-6.296, 4.446, 4.417], [-1.257, 0.897, 4.387], [-5.037, 2.66, 5.665], [-5.037, 6.221, 5.665], [-7.564, 6.221, 5.674], [-2.504, 2.656, 5.658], [-2.503, 6.217, 5.657], [-7.564, 2.66, 5.673], [-1.256, 5.339, 5.654], [-3.766, 5.359, 5.691], [-3.766, 1.798, 5.69], [-6.305, 5.36, 5.702], [-1.256, 1.778, 5.655], [-6.305, 1.799, 5.702], [-7.619, 0.056, 6.863], [-2.45, 3.619, 6.82], [-5.035, 3.586, 6.856], [-2.449, 0.058, 6.821], [-0.066, 3.617, 6.861], [-5.035, 0.025, 6.857], [-3.75, 4.39, 6.882], [-1.262, 4.466, 6.842], [-3.749, 0.829, 6.881], [-1.261, 0.907, 6.844], [-6.319, 4.396, 6.903], [-6.319, 0.836, 6.906], [-5.023, 2.938, 8.047], [-5.022, 6.499, 8.048], [-0.093, 6.524, 8.117], [-2.43, 2.939, 8.071], [-0.091, 2.965, 8.113], [-2.426, 6.498, 8.075], [-3.732, 4.79, 8.237], [-3.732, 1.232, 8.237], [-1.305, 1.937, 9.893], [-1.31, 5.517, 9.92], [-6.31, 4.797, 8.273], [-6.314, 1.234, 8.275], [-2.562, 3.826, 10.077], [-2.571, 0.268, 10.076], [-6.854, 5.627, 10.426], [-6.865, 2.064, 10.441], [-4.218, 5.618, 11.192], [-4.221, 2.065, 11.19], [-0.523, 3.841, 12.317], [-0.522, 0.285, 12.32], [-5.243, 3.846, 12.815], [-5.242, 0.286, 12.811], [-2.481, 5.649, 13.268], [-2.481, 2.085, 13.266], [-7.167, 5.631, 13.599], [-7.164, 2.071, 13.602], [-3.572, 3.866, 15.018], [-3.573, 0.306, 15.018], [-0.739, 3.86, 15.395], [-0.738, 0.299, 15.396], [-5.481, 5.648, 15.835], [-5.479, 2.089, 15.838], [-2.601, 5.648, 16.285], [-2.602, 2.087, 16.286], [-6.631, 3.872, 17.561], [-6.631, 0.311, 17.561], [-3.753, 3.871, 18.009], [-3.753, 0.31, 18.008], [-0.942, 5.656, 18.454], [-0.942, 2.095, 18.454], [-5.661, 5.652, 18.826], [-5.66, 2.092, 18.826], [-2.072, 3.879, 20.25], [-2.072, 0.318, 20.249]]}}, {"contact_face": "(110)", "contact_strains_percent": [-2.8, -5.6], "area_angstrom2": 35.9, "formula": "C96F16Sc16Si16", "electron_barrier_eV": 3.39, "hole_barrier_eV": 1.91, "interface_energy_J_per_m2": -6.33, "k_mesh": [6, 6, 1], "largest_force_eV_per_angstrom": 0.312, "relaxation_settled": true, "thickest_mixed_layer_angstrom": 0.0, "contact_atoms": 32, "contact_atoms_over_3.6_angstrom_from_the_semiconductors": 28, "structure_from_the_learned_potential": {"lattice_angstrom": [[5.035, 3.561, 0.0], [-5.035, 3.561, 0.0], [-2.236, -0.581, 34.389]], "species": ["Sc", "Sc", "Si", "Si", "Si", "Si", "Sc", "Sc", "F", "F", "F", "F", "F", "F", "F", "F", "C", "C", "C", "C", "C", "C", "C", "C", "C", "C", "C", "C", "C", "C", "C", "C", "C", "C", "C", "C", "C", "C", "C", "C", "C", "C", "C", "C", "C", "C", "C", "C", "C", "C", "C", "C", "C", "C", "C", "C", "C", "C", "C", "C", "C", "C", "C", "C", "C", "C", "C", "C", "C", "C", "C", "C", "C", "C", "C", "C", "C", "C", "C", "C", "C", "C", "C", "C", "C", "C", "C", "C", "C", "C", "C", "C", "C", "C", "C", "C", "C", "C", "C", "C", "C", "C", "C", "C", "C", "C", "C", "C", "C", "C", "C", "C", "F", "F", "F", "F", "F", "F", "F", "F", "Sc", "Sc", "Si", "Si", "Si", "Si", "Sc", "Sc", "Sc", "Sc", "Si", "Si", "Si", "Si", "Sc", "Sc", "Sc", "Sc", "Si", "Si", "Si", "Si", "Sc", "Sc"], "cartesian_positions_angstrom": [[0.009, 4.301, -12.9], [0.009, 0.74, -12.9], [-2.393, 4.299, -11.738], [2.642, 4.299, -11.738], [1.228, 6.079, -11.199], [1.228, 2.519, -11.199], [-1.264, 2.517, -10.037], [-1.264, 6.078, -10.037], [2.518, 3.115, -8.172], [-0.009, 3.115, -8.159], [-2.507, 3.115, -8.164], [-0.001, 6.679, -8.165], [-1.261, 1.27, -8.137], [1.261, 1.255, -8.104], [-1.255, 4.836, -8.133], [1.255, 4.818, -8.105], [0.004, 2.629, -6.851], [2.518, 2.632, -6.858], [1.261, 1.804, -6.852], [-2.516, 2.632, -6.852], [0.006, 6.192, -6.856], [1.262, 5.363, -6.854], [-1.258, 1.812, -6.844], [-1.255, 5.373, -6.837], [-2.52, 3.58, -5.668], [2.524, 3.576, -5.67], [3.78, 4.434, -5.664], [0.002, 3.577, -5.666], [-1.259, 4.431, -5.66], [-3.778, 4.439, -5.659], [0.002, 0.015, -5.67], [1.262, 4.435, -5.659], [2.518, 2.667, -4.405], [-1.255, 1.781, -4.402], [0.002, 6.229, -4.404], [0.004, 2.666, -4.404], [1.262, 1.779, -4.4], [-1.258, 5.34, -4.402], [-2.515, 2.666, -4.405], [1.261, 5.341, -4.401], [-2.518, 3.561, -3.147], [1.259, 4.451, -3.147], [-0.0, 0.0, -3.147], [-1.259, 4.451, -3.147], [-0.0, 3.561, -3.147], [-1.259, 0.89, -3.147], [2.518, 3.561, -3.147], [1.259, 0.89, -3.147], [-1.259, 5.341, -1.888], [-2.518, 2.67, -1.888], [1.259, 1.78, -1.888], [-0.0, 6.231, -1.888], [1.259, 5.341, -1.888], [0.0, 2.67, -1.888], [-1.259, 1.78, -1.888], [2.518, 2.67, -1.888], [0.0, 0.0, -0.629], [-1.259, 4.451, -0.629], [2.518, 3.561, -0.629], [1.259, 0.89, -0.629], [-2.518, 3.561, -0.629], [1.259, 4.451, -0.629], [0.0, 3.561, -0.629], [-1.259, 0.89, -0.629], [1.259, 1.78, 0.629], [0.0, 6.231, 0.629], [-1.259, 1.78, 0.629], [2.518, 2.67, 0.629], [-1.259, 5.341, 0.629], [-2.518, 2.67, 0.629], [1.259, 5.341, 0.629], [-0.0, 2.67, 0.629], [2.518, 3.561, 1.888], [1.259, 0.89, 1.888], [0.0, 3.561, 1.888], [-1.259, 0.89, 1.888], [-0.0, 0.0, 1.888], [-1.259, 4.451, 1.888], [-2.518, 3.561, 1.888], [1.259, 4.451, 1.888], [-1.259, 1.78, 3.147], [2.518, 2.67, 3.147], [1.259, 5.341, 3.147], [0.0, 2.67, 3.147], [1.259, 1.78, 3.147], [-0.0, 6.231, 3.147], [-1.259, 5.341, 3.147], [-2.518, 2.67, 3.147], [5.038, 3.563, 4.407], [2.52, 3.565, 4.405], [0.0, 3.568, 4.403], [3.781, 4.451, 4.404], [-2.515, 3.566, 4.404], [1.26, 4.451, 4.401], [-3.774, 4.452, 4.402], [-1.259, 4.452, 4.401], [2.524, 2.656, 5.671], [-2.516, 2.656, 5.669], [0.006, 2.658, 5.668], [0.005, 6.215, 5.673], [-1.254, 1.802, 5.665], [1.262, 1.796, 5.662], [1.262, 5.354, 5.662], [-1.254, 5.358, 5.665], [2.527, 3.6, 6.858], [0.008, 0.038, 6.86], [-2.51, 3.602, 6.856], [3.786, 4.426, 6.847], [0.008, 3.594, 6.862], [-1.248, 4.421, 6.845], [-3.769, 4.428, 6.854], [1.266, 4.421, 6.848], [2.526, 3.113, 8.167], [0.007, 6.668, 8.169], [-2.517, 3.11, 8.165], [0.01, 3.116, 8.174], [1.267, 4.967, 8.099], [1.264, 1.408, 8.107], [-1.253, 1.402, 8.143], [-1.258, 4.954, 8.139], [-1.253, 3.721, 10.04], [3.785, 3.721, 10.04], [-3.745, 3.721, 11.204], [1.291, 3.721, 11.203], [-0.121, 5.5, 11.74], [-0.121, 1.94, 11.74], [-2.526, 5.498, 12.904], [2.509, 5.498, 12.904], [-4.967, 3.718, 13.87], [0.068, 3.718, 13.87], [2.701, 3.718, 15.006], [-2.334, 3.718, 15.006], [1.253, 1.938, 15.575], [1.253, 5.499, 15.575], [-1.153, 1.937, 16.713], [-1.153, 5.498, 16.713], [-3.6, 3.718, 17.681], [1.436, 3.718, 17.681], [4.066, 3.718, 18.818], [-0.97, 3.718, 18.818], [-2.418, 5.499, 19.386], [-2.418, 1.939, 19.386], [0.214, 1.938, 20.526], [0.214, 5.498, 20.526]]}, "structure_relaxed_in_r2scan": {"lattice_angstrom": [[5.035, 3.561, 0.0], [-5.035, 3.561, 0.0], [-1.476, -1.91, 35.46]], "species": ["Sc", "Sc", "Si", "Si", "Si", "Si", "Sc", "Sc", "F", "F", "F", "F", "F", "F", "F", "F", "C", "C", "C", "C", "C", "C", "C", "C", "C", "C", "C", "C", "C", "C", "C", "C", "C", "C", "C", "C", "C", "C", "C", "C", "C", "C", "C", "C", "C", "C", "C", "C", "C", "C", "C", "C", "C", "C", "C", "C", "C", "C", "C", "C", "C", "C", "C", "C", "C", "C", "C", "C", "C", "C", "C", "C", "C", "C", "C", "C", "C", "C", "C", "C", "C", "C", "C", "C", "C", "C", "C", "C", "C", "C", "C", "C", "C", "C", "C", "C", "C", "C", "C", "C", "C", "C", "C", "C", "C", "C", "C", "C", "C", "C", "C", "C", "F", "F", "F", "F", "F", "F", "F", "F", "Sc", "Sc", "Si", "Si", "Si", "Si", "Sc", "Sc", "Sc", "Sc", "Si", "Si", "Si", "Si", "Sc", "Sc", "Sc", "Sc", "Si", "Si", "Si", "Si", "Sc", "Sc"], "cartesian_positions_angstrom": [[-0.349, 4.97, -13.458], [-0.349, 1.409, -13.458], [-2.797, 4.969, -12.28], [2.239, 4.969, -12.28], [0.864, 6.749, -11.629], [0.864, 3.189, -11.629], [-1.623, 3.187, -10.272], [-1.623, 6.747, -10.273], [2.624, 3.263, -8.143], [-0.113, 3.282, -8.092], [-2.415, 3.269, -8.143], [-0.106, 6.848, -8.092], [-1.106, 1.41, -9.637], [1.259, 1.388, -8.22], [-1.106, 4.971, -9.637], [1.261, 4.961, -8.222], [-0.045, 2.622, -6.875], [2.563, 2.611, -6.868], [1.258, 1.838, -6.925], [-2.472, 2.613, -6.87], [-0.046, 6.183, -6.876], [1.258, 5.401, -6.924], [-1.261, 1.795, -6.792], [-1.261, 5.355, -6.792], [-2.513, 3.576, -5.678], [2.521, 3.576, -5.679], [3.776, 4.445, -5.65], [-0.005, 3.571, -5.671], [-1.259, 4.445, -5.65], [-3.777, 4.44, -5.702], [-0.004, 0.011, -5.672], [1.257, 4.44, -5.701], [2.516, 2.667, -4.408], [-1.259, 1.777, -4.383], [0.001, 6.231, -4.406], [0.002, 2.67, -4.406], [1.258, 1.783, -4.418], [-1.258, 5.338, -4.384], [-2.52, 2.667, -4.408], [1.258, 5.344, -4.417], [-2.518, 3.561, -3.147], [1.259, 4.451, -3.147], [0.0, 0.0, -3.147], [-1.259, 4.451, -3.147], [0.0, 3.561, -3.147], [-1.259, 0.89, -3.147], [2.518, 3.561, -3.147], [1.259, 0.89, -3.147], [-1.259, 5.341, -1.888], [-2.518, 2.67, -1.888], [1.259, 1.78, -1.888], [0.0, 6.231, -1.888], [1.259, 5.341, -1.888], [0.0, 2.67, -1.888], [-1.259, 1.78, -1.888], [2.518, 2.67, -1.888], [0.0, 0.0, -0.629], [-1.259, 4.451, -0.629], [2.518, 3.561, -0.629], [1.259, 0.89, -0.629], [-2.518, 3.561, -0.629], [1.259, 4.451, -0.629], [0.0, 3.561, -0.629], [-1.259, 0.89, -0.629], [1.259, 1.78, 0.629], [0.0, 6.231, 0.629], [-1.259, 1.78, 0.629], [2.518, 2.67, 0.629], [-1.259, 5.341, 0.629], [-2.518, 2.67, 0.629], [1.259, 5.341, 0.629], [0.0, 2.67, 0.629], [2.518, 3.561, 1.888], [1.259, 0.89, 1.888], [0.0, 3.561, 1.888], [-1.259, 0.89, 1.888], [0.0, 0.0, 1.888], [-1.259, 4.451, 1.888], [-2.518, 3.561, 1.888], [1.259, 4.451, 1.888], [-1.259, 1.78, 3.147], [2.518, 2.67, 3.147], [1.259, 5.341, 3.147], [0.0, 2.67, 3.147], [1.259, 1.78, 3.147], [0.0, 6.231, 3.147], [-1.259, 5.341, 3.147], [-2.518, 2.67, 3.147], [5.039, 3.562, 4.409], [2.518, 3.563, 4.407], [0.003, 3.563, 4.409], [3.779, 4.454, 4.384], [-2.519, 3.562, 4.406], [1.26, 4.448, 4.417], [-3.776, 4.448, 4.416], [-1.258, 4.455, 4.384], [2.522, 2.66, 5.671], [-2.514, 2.659, 5.67], [-0.003, 2.655, 5.679], [-0.002, 6.215, 5.68], [-1.258, 1.787, 5.65], [1.26, 1.79, 5.702], [1.261, 5.349, 5.702], [-1.258, 5.348, 5.65], [2.562, 3.608, 6.876], [-0.048, 0.059, 6.87], [-2.473, 3.61, 6.874], [3.776, 4.438, 6.792], [-0.048, 3.619, 6.87], [-1.258, 4.438, 6.792], [-3.777, 4.39, 6.924], [1.258, 4.388, 6.924], [2.628, 2.952, 8.096], [-0.112, 6.529, 8.148], [-2.401, 2.954, 8.094], [-0.113, 2.969, 8.148], [1.252, 4.821, 8.224], [1.252, 1.264, 8.223], [-1.421, 1.27, 9.639], [-1.422, 4.83, 9.639], [-0.906, 3.055, 10.273], [4.128, 3.055, 10.272], [-3.388, 3.056, 11.631], [1.648, 3.056, 11.631], [0.272, 4.837, 12.278], [0.272, 1.276, 12.278], [-2.175, 4.838, 13.455], [2.861, 4.838, 13.455], [-4.585, 3.057, 14.422], [0.451, 3.057, 14.422], [3.066, 3.058, 15.53], [-1.969, 3.058, 15.53], [1.625, 1.278, 16.114], [1.625, 4.838, 16.114], [-0.807, 1.278, 17.247], [-0.807, 4.839, 17.247], [-3.194, 3.059, 18.211], [1.841, 3.059, 18.211], [4.444, 3.059, 19.344], [-0.591, 3.059, 19.344], [-2.033, 4.84, 19.928], [-2.033, 1.279, 19.928], [0.583, 1.279, 21.038], [0.583, 4.84, 21.038]]}}], "notes_on_the_results": {"notes": ["in cells 1, 2, 3 and 4 some or most of the terminating atoms have left the carbon, so the face is no longer as it's named", "in cells 1, 2 and 4 the relaxation counts as settled only because its last two steps gained under 0.03 eV, so its energy could fall further", "at electron barriers under 0.36 eV the Fermi level is inside r²SCAN's own conduction band, whose electrons may hold the barrier up", "the search could add or remove atoms at the chemical potentials given, as if from a reservoir, and the interface energy includes what that gained; had the two crystals been their only source, with pure elements left over, the same cells would give −5.04 J/m², or less if those elements reacted in turn"]}, "run_times": ["structure search with the learned potential PET-MAD, 8 runs (144 to 264 atoms): 896 to 1,433 s each on 16 vCPUs (AMD EPYC, Intel Xeon).", "r²SCAN relaxation in our DFT code, 4 runs (144 to 264 atoms): 187 to 1,183 s each on 16 vCPUs (AMD EPYC, Intel Xeon).", "r²SCAN single point in our DFT code, 2 runs (176 to 212 atoms): 421 to 572 s each on 16 vCPUs (Intel Xeon).", "r²SCAN relaxation of a contact's cell in our DFT code, 4 runs (144 to 264 atoms): 184 to 765 s each on 16 vCPUs (AMD EPYC).", "r²SCAN single point of a contact's cell in our DFT code (264 atoms): 103 s on 32 vCPUs (AMD EPYC).", "r²SCAN single point of the bulk semiconductor in our DFT code (2 atoms): 3 s on 16 vCPUs (AMD EPYC).", "r²SCAN single points of the bulk references in our DFT code, 4 runs (2 to 4 atoms): 5 to 16 s each on 8 vCPUs (Intel Xeon).", "r²SCAN single points of the bulk references in our DFT code (2 atoms): 3 s on 16 vCPUs (AMD EPYC).", "r²SCAN single point of a contact's cell in our DFT code (144 atoms): 88 s on 16 vCPUs (AMD EPYC)."]}